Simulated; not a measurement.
{"formula": "BaC2", "space_group": "C2/c", "property": "Seebeck coefficient against doping and temperature", "of": {"carriers": "electrons"}, "method": {"name": "Boltzmann equation at a constant relaxation time, on HSE06's bands with spin–orbit coupling, as our own script fitted them to its levels and r²SCAN's", "program": "The DFT code and BoltzTraP2 26.3.1", "known_error": "In our only tests with gaps over 1 eV in r²SCAN, on three oxides and TiCoSb, whose gaps reach 2.2 eV, it fell short of all 14 measured coefficients, typically by a third."}, "notes": ["BoltzTraP2 interpolated the bands from 431 k-points that symmetry leaves distinct, and misses further points near the edges by about 1 meV.", "Each mass is that of one parabolic band with as many electrons and the same conductivity or Seebeck coefficient.", "The values without an axis are for grains of all orientations side by side. In so low a symmetry the axes are the conductivity's principal ones, which are found anew at each doping and temperature.", "While one sign of carrier conducts, the coefficient depends on how the relaxation time changes with energy, and not on its length. The second set of values has scattering in proportion to the density of states, which in doped crystals missed measurements by more, nearly always falling short, and sometimes had the wrong sign.", "Doping only moves the Fermi level in the static crystal's bands, which is crude at 10²¹ per cm³. Phonon drag and polarons are left out, and whether the crystal can be so doped or so heated isn't calculated.", "The remaining notes are on the crystal's structure and ground state.", "The gap in r²SCAN is typically 20 to 30% too narrow, by our tests."], "caution": "Some of these results are doubtful; see the notes after them.", "values": {"net_doping_per_cm3": [1e+18, 1e+19, 1e+20, 1e+21], "seebeck_coefficient_microvolt_per_K": {"300 K": [-432, -239, -83, null], "600 K": [-521, -325, -144, null], "900 K": [-575, -378, -190, null]}, "seebeck_coefficient_with_scattering_by_density_of_states_microvolt_per_K": {"300 K": [-385, -197, -57, null], "600 K": [-475, -280, -107, null], "900 K": [-526, -329, -146, null]}, "seebeck_coefficient_by_axis_microvolt_per_K": {"best conducting": {"300 K": [-432, -239, -83, null], "600 K": [-521, -325, -144, null], "900 K": [-575, -378, -191, null]}, "second": {"300 K": [-432, -239, -83, null], "600 K": [-522, -325, -145, null], "900 K": [-575, -378, -190, null]}, "third": {"300 K": [-431, -238, -82, null], "600 K": [-519, -323, -142, null], "900 K": [-572, -375, -187, null]}}, "conductivity_over_relaxation_time_1e18_per_ohm_m_s": {"300 K": [0.053, 0.53, 5.2, null], "600 K": [0.053, 0.52, 5.2, null], "900 K": [0.052, 0.52, 5.1, null]}, "conductivity_over_relaxation_time_by_axis_1e18_per_ohm_m_s": {"best conducting": {"300 K": [0.074, 0.74, 7.3, null], "600 K": [0.073, 0.73, 7.2, null], "900 K": [0.072, 0.72, 7.1, null]}, "second": {"300 K": [0.067, 0.67, 6.6, null], "600 K": [0.066, 0.66, 6.6, null], "900 K": [0.066, 0.66, 6.5, null]}, "third": {"300 K": [0.019, 0.19, 1.8, null], "600 K": [0.018, 0.18, 1.8, null], "900 K": [0.018, 0.18, 1.7, null]}}, "fermi_level_above_the_conduction_band_bottom_eV": {"300 K": [-0.06, 0.0, 0.12, null], "600 K": [-0.18, -0.06, 0.1, null], "900 K": [-0.32, -0.14, 0.07, null]}, "conductivity_mass_in_electron_masses": {"300 K": [0.53, 0.53, 0.54, null], "600 K": [0.54, 0.54, 0.54, null], "900 K": [0.54, 0.55, 0.55, null]}, "seebeck_mass_in_electron_masses": {"300 K": [0.62, 0.62, 0.62, null], "600 K": [0.62, 0.62, 0.62, null], "900 K": [0.63, 0.63, 0.63, null]}, "highest_power_factor_over_relaxation_time_1e10_W_per_m_K2_s": {"300 K": 3.9, "600 K": 11, "900 K": 22}, "doping_at_that_power_factor_per_cm3": {"300 K": 4e+19, "600 K": 1e+20, "900 K": 9e+20}, "seebeck_coefficient_at_that_power_factor_microvolt_per_K": {"300 K": -128, "600 K": -132, "900 K": -72}, "with_a_coefficient_of_at_least_100_microvolt_per_K": {"highest_power_factor_over_relaxation_time_1e10_W_per_m_K2_s": {"900 K": 21}, "doping_at_that_power_factor_per_cm3": {"900 K": 4e+20}, "seebeck_coefficient_at_that_power_factor_microvolt_per_K": {"900 K": -100}}, "gap_of_these_bands_eV": 3.25}, "structure": {"cell": {"a": 7.572, "b": 4.78, "c": 8.185, "beta": 108.81}, "sites": [["Ba", "4e", 0, 0.1864, 0.25], ["C", "8f", 0.2323, 0.3495, 0.9472]], "relaxed_in": "r²SCAN", "starting_structure": "a calculated one from the Materials Project"}, "ground_state": {"method": "r²SCAN", "program": "dft", "energy_above_hull_meV_per_atom": 44, "magnetic_order": "none"}, "notes_on_the_results": {"notes": ["The bands are r²SCAN's, corrected by a fit to HSE06's own levels at 64 k-points. Near the edges the fit misses a point that is left out of it by about 5 meV, on average.", "The bands have a gap of 3.25 eV, against a gap of 2.33 eV in r²SCAN with spin–orbit coupling.", "Within 0.3 eV of their bottom, the conduction bands have minima at the zone-boundary point k = (1, 0, 0) (one valley). Here k is in the reciprocal axes of the conventional cell. Valleys with a barrier of under 15 meV between them count as one.", "A null Seebeck coefficient at one doping is where the Fermi level would lie over 0.5 eV beyond the gap, which wasn't calculated.", "The highest power factor is sought among the dopings of 10¹⁷ to 10²¹ per cm³ that give the coefficient the carriers' own sign, and leave the Fermi level within 0.5 eV of the gap. At 900 K it is still rising at one of those limits. At 900 K its coefficient is under 100 μV/K in size, so the carriers' own conduction of heat would leave a poor thermoelectric."]}, "run_times": {"this_property": ["r²SCAN+SOC single point with band energies, 5 runs (6 atoms, 75 k-points): from 7 s (bands at 16 k-points) to 18 s (bands at 279 k-points) on 16 vCPUs (AMD EPYC), summing to 52 s.", "r²SCAN+SOC single point with band energies (6 atoms, 75 k-points, bands at 12 k-points): 12 s on 4 vCPUs (AMD EPYC).", "Gaussian-process model of a hybrid's correction to the bands, 3 runs: 1 to 2 s each on 4 vCPUs (AMD EPYC), summing to 5 s.", "HSE06+SOC single point with band energies, 2 runs (6 atoms, 42 k-points, light settings): 25 s (bands at 20 k-points) and 32 s (bands at 28 k-points) on 16 vCPUs (AMD EPYC).", "BoltzTraP2, band interpolation and Boltzmann transport (6 atoms, 8 bands, 431 irreducible k-points): 6 s on 4 vCPUs (AMD EPYC).", "BoltzTraP2, band interpolation and search for valleys (6 atoms, 8 bands, 431 irreducible k-points): 4 s on 4 vCPUs (AMD EPYC).", "Together these used 31 vCPU-minutes."]}}